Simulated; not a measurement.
{"formula": "LaCu3Te3", "space_group": "R-3", "property": "large polarons", "method": {"name": "r²SCAN+rVV10, by Fröhlich's model and Feynman's solution of it, from the band masses, the Born charges and the vibrations at Γ, with the response to a field in r²SCAN", "program": "dft", "known_error": "In our tests on six simple semiconductors and halides, the electrons' coupling lay within 20% of the value that follows from measurements in five (listed by Devreese, arXiv:cond-mat/0004497) and was half of it in CuCl (whose measured phonon we took from memory), and holes, edges of d or f bands and compounds of Pb, Bi or Po weren't tested."}, "notes": ["Spin–orbit coupling is left out. Where an edge is made of the levels of Te, other than s levels, it can change that carrier's mass severalfold, and the other values change with the mass.", "Masses are in electron masses, at the polar phonons' energy from each band edge, and α is the Fröhlich coupling. The model leaves out short-range forces, which can trap a carrier whatever its α.", "Here k is in the reciprocal vectors of the cell that is given.", "The remaining notes are on the crystal's structure and ground state.", "r²SCAN+rVV10 puts Cu's and Ag's filled d levels too high, so such a compound's gap is typically 0.6 to 1.1 eV too narrow, and can close.", "With spin–orbit coupling a gap in r²SCAN+rVV10 is usually too narrow, so it needn't be nearer the real one than the gap without."], "caution": "Some of these results are doubtful; see the notes after them.", "values": {"electron_frohlich_coupling": 0.605, "electron_polaron_binding_meV": 11, "electron_polaron_mass_m_e": 0.59, "hole_frohlich_coupling": 0.497, "hole_polaron_binding_meV": 8.7, "hole_polaron_mass_m_e": 0.44, "mean_longitudinal_polar_phonon_meV": 17}, "structure": {"cell": {"a": 7.476, "c": 21.628}, "sites": [["La", "6c", 0, 0, 0.166], ["Cu", "18f", 0.0087, 0.3623, 0.6241], ["Te", "18f", 0.0025, 0.3155, 0.4128]], "relaxed_in": "r²SCAN+rVV10", "starting_structure": "a calculated one from the Alexandria database"}, "ground_state": {"method": "r²SCAN+rVV10", "program": "dft", "energy_above_hull_meV_per_atom": 74, "magnetic_order": "none"}, "notes_on_the_results": {"notes": ["ε∞ is 11.73 and ε₀ is 17.2, and 1/ε∞ − 1/ε₀, as a mean over directions, is 0.0271. The longitudinal polar modes that screen most lie between 6 and 22 meV. One mean stands for them only roughly.", "Electrons, at the zone-boundary point k = (0.5, 0, 0.5): the conductivity mass is 0.52, and α uses ⟨√m⟩² = 0.61. Summed over the polar modes, α is 0.60, and with a mean phonon of 17 meV the length √(ħ/2mω) is 19.1 Å. The polaron is bound by 10.5 meV, and its mass is 0.59. With the band's anisotropy, the coupling is taken to add to the polaron's mass as α = 0.72 would in a round band. By direction and band, the masses run from about 0.34 to 2.3 or more, so one mass stands for them only roughly.", "Holes, at Γ: the conductivity mass is 0.41, and α uses ⟨√m⟩² = 0.41, over 2 bands. Summed over the polar modes, α is 0.50, and with a mean phonon of 17 meV the length √(ħ/2mω) is 23.0 Å. The polaron is bound by 8.7 meV, and its mass is 0.44. By direction and band, the masses run from about 0.16 to 1.1 or more, so one mass stands for them only roughly.", "With so narrow a calculated gap, ε∞ and a light band's mass can be far off, and the polarons' values with them."]}, "run_times": {"this_property": ["r²SCAN+rVV10 finite-difference Γ-point phonons with their ground state (14 atoms, 81 k-points): 3.6 min on 16 vCPUs (Intel Xeon).", "r²SCAN DFPT permittivity and Born charges with their ground state (14 atoms, 81 k-points, 576-point k-mesh for the density and further k-points of its own for the field's response): 3.7 min on 16 vCPUs (Intel Xeon).", "r²SCAN+rVV10 single point with band energies, 2 runs (14 atoms, 81 k-points): 29 s (bands at 77 k-points) and 36 s (bands at 189 k-points) on 16 vCPUs (Intel Xeon).", "Together these used 2.3 vCPU-hours."]}}